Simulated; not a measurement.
{"formula": "AcMgH5", "space_group": "Cmcm", "property": "electric field gradients and quadrupole couplings", "method": {"name": "r²SCAN", "program": "dft", "known_error": "In our tests on 74 crystals, 83 quadrupole couplings of various elements lay typically 10% from the measured ones, and within 25% four times in five, though small ones can be far off."}, "notes": ["The gradients are for atoms at rest. Vzz is the tensor's principal value of largest size. A coupling is the size of eQVzz/h, for the isotope's tabulated quadrupole moment Q (Stone, IAEA, INDC(NDS)-0833, 2021). A site's number counts its element's sites in the structure's order.", "We haven't compared a gradient at Ac with measurement, so the known error doesn't cover it.", "Our tests had no ²H.", "The values leave out spin–orbit coupling.", "The remaining notes are on the crystal's structure and ground state.", "The gap in r²SCAN is typically 20 to 30% too narrow, by our tests."], "caution": "Some of these results are doubtful; see the notes after them.", "structure": {"cell": {"a": 4.575, "b": 12.958, "c": 5.103}, "sites": [["Ac", "4c", 0, 0.1474, 0.25], ["Mg", "4c", 0, 0.4265, 0.25], ["H", "4c", 0, 0.8527, 0.25], ["H", "8e", 0.2442, 0, 0], ["H", "8f", 0, 0.3203, 0.51]], "relaxed_in": "r²SCAN", "starting_structure": "a guess, made by putting other elements into another crystal's structure, and relaxing or resizing it with learned potentials"}, "values": {"sites": {"Ac": {"Vzz_1e21_V_per_m2": -15.8, "asymmetry": 0.52}, "Mg": {"Vzz_1e21_V_per_m2": 0.91, "asymmetry": 0.89, "Vzz_axis": "along a", "isotope": "25Mg", "quadrupole_coupling_size_MHz": 4.36, "highest_NQR_line_MHz": 1.18}, "H1": {"Vzz_1e21_V_per_m2": 0.32, "asymmetry": 0.52, "isotope": "2H", "quadrupole_coupling_size_MHz": 0.022, "highest_NQR_line_MHz": 0.019}, "H2": {"Vzz_1e21_V_per_m2": 0.109, "asymmetry": 0.79, "isotope": "2H", "quadrupole_coupling_size_MHz": 0.0075, "highest_NQR_line_MHz": 0.0071}, "H3": {"Vzz_1e21_V_per_m2": 0.134, "asymmetry": 0.2, "isotope": "2H", "quadrupole_coupling_size_MHz": 0.0093, "highest_NQR_line_MHz": 0.0074}}}, "ground_state": {"method": "r²SCAN", "program": "dft", "energy_above_hull_meV_per_atom": 5, "magnetic_order": "none"}, "notes_on_the_results": {"notes": ["Where the asymmetry is near 1, Vzz's sign and axis say little."]}, "run_times": {"this_property": ["r²SCAN single point with electric field gradients (14 atoms, 240 k-points): 5 s on 4 vCPUs (AMD EPYC)."]}}